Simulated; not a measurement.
{"material": "amorphous SiO₂/largely crystalline HfO₂ with an oxide layer of 50% Lu and 50% P", "family": "dipole layers between amorphous silica and largely crystalline hafnia", "design": {"dopant": "P", "codopant": "Lu", "share": 50}, "added_cations_1e14_per_cm2": {"Lu": 3.63, "P": 3.63}, "method": "Learned potentials made this structure. NEP89 quenched the two films, and PET-MAD relaxed them, and then, with every mass set to 25 u, melted the middle of the stack at 5000 K, held it at 3200 K for 4.5 ps, cooled it to 1400 K in 9 ps and then to 100 K, and relaxed it. r²SCAN at 500 eV (PAW, Γ point, dipole correction) then relaxed it for up to 12 steps, towards 0.12 eV/Å. Atoms tagged 0 stayed where the potentials put them, and those tagged 2 moved as one body. The undoped stacks' and crystalline oxides' values were calculated beforehand in the DFT code, with the same PAW files. A threshold shift is the vacuum step of a blank, which is the same stack with a layer of HfO₂, less this stack's. In trials with P alone, no chain of bonds joined the silica to the hafnia in 3 of 16 cells. The shift of such a cell is that of two separate faces with the oxide between them, and not of a bonded gate stack.", "check_against_measurements": "This method missed its check: for six elements, differences between mean shifts were 0.32 V off, where 0.25 was allowed and predicting no change gives 0.44. That supports a large change's direction, and not its size. The other quantities are unchecked. No measured shift was compared for Lu. No measured shift was compared for P.", "limits": "There is no silicon channel, gate metal or fixed charge, and the layer was put at the interface by hand. The potentials have no explicit long-range electrostatics. PET-MAD's energies favour large dipoles more than r²SCAN's do, so it probably exaggerates differences between layers. The slab's free faces can set its gap. The melt's height is fixed by an assumed volume for each oxide, which the added thickness mostly repeats.", "note": "This is one small glass. Its step scatters from glass to glass by 0.6 to 1.2 V, depending on the layer, so only the mean of many is a prediction. A state's shares are as the DFT code divides it among the atoms, and another division would give other shares.", "zero_of_the_shifts": "The blank only adds HfO₂ to HfO₂, which should shift nothing, yet its vacuum step lies 0.26 ± 0.05 V from that of the stack with no layer, for an unknown cause. So the zero of these shifts is unsure by about that much, and those from the blank were mostly more negative than the measured ones.", "threshold_shift_of_all_cells_V": {"mean": -0.295, "standard_error": 0.094, "cells": 126, "mean_from_the_stack_with_no_layer": -0.034}, "r2SCAN": {"vacuum_step_hafnia_less_silica_eV": -0.42, "slab_gap_eV": 4.192, "highest_filled_state_shares": {"O": 0.94, "Si": 0.0, "Hf": 0.06, "P": 0.0, "Lu": 0.0}, "lowest_empty_state_shares": {"O": 0.37, "Si": 0.0, "Hf": 0.62, "P": 0.0, "Lu": 0.0}, "threshold_shift_V": -0.314, "largest_force_left_eV_per_angstrom": 0.067, "dopants": {"Lu": {"effective_coordination_number": 4.91, "oxygen_bond_angstrom": 2.169, "share_of_its_oxygens_on_Si": 0.42, "share_of_its_oxygens_on_Hf": 0.47}, "P": {"effective_coordination_number": 3.96, "oxygen_bond_angstrom": 1.533, "share_of_its_oxygens_on_Si": 0.38, "share_of_its_oxygens_on_Hf": 0.44}}, "Si_O_Si_bridges": 41, "oxygens_on_one_Si": 14, "O_O_bonds": 0}, "structure_from_the_learned_potentials": {"cell_angstrom": [10.5, 10.5, 30.0], "elements": "O O Si O O O O O O O Si O O O Si Si O O Si Si O O Si Si O O Si O Si Si O Si Si Si Si Si O Si Si O Si O Si O O O O O Si O O O O O O Si O O O O O O O Si O O Si O O O O O O Hf Hf Hf O O O Hf O O O O O Hf O O O Hf Hf Hf O O O Hf O O O O O Hf O O O O O O O Hf O O O O Hf O Hf O O Hf Hf O O O Hf O O O O O Hf O Hf Hf Hf Hf O Hf O O O Hf O Hf O O P Lu O O O O O P O O Lu P O Lu O O O O Lu O P O", "tags": "101000101101001011110110100000111000111111111010111100001000001000010111221122212111221111121222212112122121221211111212211122222221111211122221111111111111111111111111", "positions_angstrom": [[8.758, 8.627, 10.217], [10.096, 2.97, 6.235], [10.044, 9.477, 10.87], [10.276, 7.886, 8.358], [8.275, 9.634, 7.715], [0.673, 5.413, 7.477], [8.204, 4.508, 10.636], [6.567, 9.819, 5.57], [1.053, 6.322, 9.952], [1.501, 2.25, 12.985], [7.968, 6.648, 6.584], [4.809, 4.846, 16.189], [10.433, 0.871, 7.78], [6.603, 4.826, 8.576], [9.859, 7.813, 16.026], [10.237, 1.318, 6.225], [4.867, 2.035, 13.397], [7.516, 1.621, 12.515], [7.618, 0.884, 11.038], [1.865, 5.327, 10.909], [8.426, 7.992, 5.728], [3.627, 2.335, 11.29], [8.579, 1.865, 13.705], [3.906, 7.888, 8.134], [3.06, 6.212, 11.639], [9.047, 0.356, 5.601], [1.273, 0.52, 8.611], [5.052, 3.951, 6.755], [8.095, 9.594, 6.102], [8.754, 8.41, 8.667], [5.742, 3.799, 11.178], [5.024, 9.487, 10.838], [3.112, 2.692, 9.818], [2.573, 0.771, 6.071], [4.541, 2.48, 7.206], [5.128, 10.182, 6.235], [3.794, 10.115, 11.62], [0.339, 3.171, 12.468], [6.41, 7.065, 12.092], [10.287, 6.829, 14.818], [6.655, 4.809, 10.225], [5.902, 8.543, 11.828], [4.705, 3.112, 12.254], [2.548, 4.216, 9.971], [0.807, 4.828, 12.12], [2.347, 10.496, 7.507], [6.268, 0.113, 10.542], [4.578, 6.407, 7.985], [9.007, 3.217, 10.046], [10.228, 2.797, 11.004], [6.256, 6.288, 10.682], [7.907, 2.034, 9.91], [7.896, 7.128, 8.153], [5.435, 1.147, 6.917], [3.135, 2.264, 6.409], [9.962, 4.317, 7.198], [9.087, 0.216, 11.288], [4.354, 2.448, 8.812], [2.32, 7.533, 7.896], [6.473, 6.124, 6.227], [8.878, 5.3, 6.474], [1.109, 0.936, 5.39], [4.379, 8.6, 9.571], [0.96, 6.769, 8.371], [9.624, 3.639, 8.644], [4.681, 8.892, 7.121], [5.628, 5.337, 7.378], [1.876, 1.801, 9.356], [3.78, 10.468, 5.311], [7.822, 6.857, 12.764], [9.487, 3.212, 13.452], [0.711, 10.02, 9.815], [5.778, 5.787, 22.678], [7.033, 2.285, 24.259], [8.602, 4.378, 19.107], [5.47, 2.304, 20.597], [8.501, 5.789, 22.864], [5.779, 2.286, 22.677], [5.741, 0.536, 24.634], [3.386, 7.98, 18.946], [5.739, 7.542, 24.634], [2.105, 9.248, 19.509], [7.937, 4.184, 17.334], [1.671, 3.716, 20.028], [0.486, 4.038, 24.626], [9.617, 7.538, 23.152], [9.383, 9.206, 15.184], [9.993, 7.323, 20.939], [0.273, 0.55, 16.197], [4.43, 10.45, 16.656], [8.653, 0.402, 19.318], [7.035, 9.284, 24.259], [4.515, 0.539, 21.059], [3.253, 2.288, 22.874], [5.781, 9.283, 22.676], [9.616, 4.037, 23.151], [0.487, 0.537, 24.626], [9.953, 9.483, 18.689], [8.503, 9.287, 22.866], [4.575, 4.112, 21.117], [9.231, 2.421, 19.195], [4.365, 7.54, 23.164], [7.67, 9.036, 19.836], [8.182, 7.536, 24.682], [2.928, 4.038, 24.686], [1.178, 1.34, 19.063], [5.74, 4.04, 24.634], [2.412, 6.519, 19.86], [8.18, 4.038, 24.678], [1.778, 9.286, 24.259], [7.519, 6.195, 19.744], [0.486, 7.537, 24.626], [1.211, 9.788, 14.243], [9.775, 4.124, 21.045], [5.703, 5.667, 20.451], [3.356, 6.812, 17.031], [0.231, 2.34, 20.585], [0.529, 5.782, 22.67], [6.424, 10.097, 15.775], [1.779, 5.785, 24.258], [7.034, 5.788, 24.259], [4.879, 7.599, 20.638], [2.899, 1.178, 17.139], [6.691, 3.796, 19.752], [9.616, 0.538, 23.153], [3.251, 9.29, 22.873], [2.927, 0.538, 24.689], [3.251, 5.789, 22.872], [0.526, 2.286, 22.672], [8.182, 0.536, 24.681], [4.367, 0.538, 23.165], [6.833, 0.904, 20.081], [9.014, 7.626, 19.185], [5.816, 9.557, 20.424], [1.273, 10.1, 17.914], [4.367, 4.04, 23.162], [2.985, 9.13, 17.16], [2.58, 2.706, 18.453], [4.75, 5.456, 18.554], [0.528, 9.283, 22.671], [8.499, 2.287, 22.865], [1.78, 2.287, 24.258], [2.925, 7.538, 24.687], [0.789, 5.725, 20.544], [3.882, 4.358, 13.022], [8.806, 7.433, 17.152], [3.772, 5.891, 13.012], [9.856, 6.731, 12.823], [9.711, 0.703, 13.866], [7.729, 1.795, 15.102], [4.997, 9.437, 18.602], [2.94, 6.457, 14.112], [9.696, 0.631, 21.037], [3.856, 5.392, 17.23], [0.769, 8.312, 16.692], [10.099, 5.752, 18.907], [6.015, 3.656, 17.524], [7.086, 0.884, 16.207], [0.084, 8.486, 11.993], [2.426, 8.219, 15.292], [5.199, 6.439, 13.071], [4.46, 2.539, 18.886], [5.829, 1.696, 16.691], [8.066, 0.732, 17.34], [3.131, 0.75, 13.198], [2.673, 4.427, 17.401], [10.44, 10.322, 14.914], [3.777, 9.933, 14.866]]}, "structure_after_r2SCAN": {"cell_angstrom": [10.5, 10.5, 30.0], "elements": "O O Si O O O O O O O Si O O O Si Si O O Si Si O O Si Si O O Si O Si Si O Si Si Si Si Si O Si Si O Si O Si O O O O O Si O O O O O O Si O O O O O O O Si O O Si O O O O O O Hf Hf Hf O O O Hf O O O O O Hf O O O Hf Hf Hf O O O Hf O O O O O Hf O O O O O O O Hf O O O O Hf O Hf O O Hf Hf O O O Hf O O O O O Hf O Hf Hf Hf Hf O Hf O O O Hf O Hf O O P Lu O O O O O P O O Lu P O Lu O O O O Lu O P O", "tags": "101000101101001011110110100000111000111111111010111100001000001000010111221122212111221111121222212112122121221211111212211122222221111211122221111111111111111111111111", "positions_angstrom": [[8.758, 8.628, 10.216], [10.096, 2.97, 6.235], [10.026, 9.506, 10.865], [10.276, 7.886, 8.358], [8.275, 9.634, 7.715], [0.673, 5.413, 7.477], [8.217, 4.543, 10.636], [6.567, 9.819, 5.57], [1.067, 6.364, 9.942], [1.537, 2.431, 12.97], [7.968, 6.648, 6.584], [5.037, 5.341, 15.98], [10.433, 0.871, 7.78], [6.603, 4.826, 8.576], [9.974, 8.175, 15.965], [10.237, 1.318, 6.225], [4.911, 2.195, 13.403], [7.556, 1.803, 12.432], [7.621, 0.947, 11.014], [1.934, 5.397, 10.866], [8.426, 7.992, 5.728], [3.651, 2.447, 11.298], [8.615, 2.154, 13.595], [3.906, 7.888, 8.134], [3.146, 6.292, 11.544], [9.047, 0.356, 5.601], [1.273, 0.52, 8.611], [5.052, 3.951, 6.755], [8.095, 9.594, 6.102], [8.754, 8.41, 8.667], [5.727, 3.952, 11.186], [5.016, 9.556, 10.799], [3.115, 2.72, 9.813], [2.573, 0.771, 6.071], [4.541, 2.48, 7.206], [5.128, 10.182, 6.235], [3.775, 10.232, 11.51], [0.385, 3.329, 12.422], [6.444, 7.17, 12.064], [10.361, 7.104, 14.817], [6.681, 4.898, 10.221], [5.85, 8.623, 11.832], [4.708, 3.262, 12.266], [2.558, 4.255, 9.921], [0.89, 4.936, 12.081], [2.347, 10.496, 7.507], [6.274, 0.17, 10.526], [4.578, 6.407, 7.985], [9.011, 3.249, 10.048], [10.257, 2.862, 10.993], [6.358, 6.408, 10.635], [7.933, 2.06, 9.861], [7.896, 7.128, 8.153], [5.435, 1.147, 6.917], [3.135, 2.264, 6.409], [9.962, 4.317, 7.198], [9.06, 0.236, 11.277], [4.354, 2.448, 8.812], [2.32, 7.533, 7.896], [6.473, 6.124, 6.227], [8.878, 5.3, 6.474], [1.109, 0.936, 5.39], [4.388, 8.616, 9.555], [0.96, 6.769, 8.371], [9.624, 3.639, 8.644], [4.681, 8.892, 7.121], [5.628, 5.337, 7.378], [1.894, 1.796, 9.367], [3.78, 10.468, 5.311], [7.847, 7.001, 12.765], [9.514, 3.505, 13.35], [0.693, 10.034, 9.806], [6.001, 6.385, 22.484], [7.256, 2.883, 24.065], [8.791, 4.932, 18.914], [5.634, 2.888, 20.403], [8.724, 6.387, 22.67], [6.002, 2.884, 22.483], [5.964, 1.134, 24.44], [3.564, 8.516, 18.78], [5.962, 8.14, 24.439], [2.298, 9.783, 19.384], [8.129, 4.71, 17.143], [1.859, 4.262, 19.764], [0.709, 4.636, 24.431], [9.84, 8.136, 22.958], [9.53, 9.539, 15.073], [10.221, 7.898, 20.753], [0.452, 0.926, 16.004], [4.556, 10.88, 16.477], [8.823, 0.959, 19.181], [7.258, 9.882, 24.065], [4.694, 1.129, 20.866], [3.476, 2.886, 22.679], [6.005, 9.88, 22.481], [9.839, 4.635, 22.957], [0.71, 1.135, 24.432], [10.11, 10.019, 18.545], [8.726, 9.884, 22.671], [4.774, 4.7, 20.927], [9.426, 2.974, 19.008], [4.588, 8.138, 22.969], [7.836, 9.607, 19.713], [8.406, 8.134, 24.488], [3.151, 4.636, 24.491], [1.365, 1.876, 18.842], [5.963, 4.638, 24.44], [2.617, 7.025, 19.633], [8.404, 4.636, 24.483], [2.001, 9.884, 24.065], [7.718, 6.737, 19.615], [0.709, 8.135, 24.432], [1.31, 10.108, 14.06], [9.988, 4.694, 20.846], [5.891, 6.243, 20.263], [3.648, 7.349, 16.808], [0.444, 2.912, 20.38], [0.752, 6.38, 22.475], [6.556, 10.538, 15.639], [2.002, 6.383, 24.064], [7.258, 6.386, 24.064], [5.056, 8.172, 20.438], [3.107, 1.697, 16.893], [6.881, 4.345, 19.55], [9.839, 1.136, 22.959], [3.474, 9.888, 22.679], [3.15, 1.136, 24.494], [3.475, 6.387, 22.678], [0.749, 2.883, 22.477], [8.405, 1.134, 24.486], [4.59, 1.136, 22.97], [6.988, 1.479, 19.858], [9.164, 8.183, 19.062], [5.974, 10.144, 20.23], [1.41, 10.592, 17.794], [4.591, 4.638, 22.968], [3.074, 9.62, 17.015], [2.745, 3.242, 18.173], [4.984, 5.983, 18.34], [0.751, 9.881, 22.477], [8.722, 2.885, 22.671], [2.003, 2.885, 24.063], [3.148, 8.136, 24.492], [0.977, 6.282, 20.345], [3.832, 4.483, 13.03], [8.864, 7.909, 17.064], [3.802, 6.022, 12.96], [9.883, 6.8, 12.857], [9.756, 1.008, 13.748], [7.804, 2.239, 14.994], [5.157, 9.988, 18.398], [2.974, 6.702, 13.998], [9.902, 1.213, 20.852], [4.101, 5.916, 17.022], [0.894, 8.674, 16.607], [10.282, 6.316, 18.724], [6.212, 4.152, 17.346], [7.214, 1.309, 16.112], [0.096, 8.544, 11.994], [2.545, 8.537, 15.189], [5.261, 6.464, 13.01], [4.591, 3.128, 18.709], [5.993, 2.119, 16.655], [8.258, 1.153, 17.177], [3.144, 0.906, 13.105], [2.879, 4.998, 17.169], [10.561, 10.658, 14.764], [3.915, 10.173, 14.724]]}, "run_times": ["melt and quench of 2 cells with the learned potential PET-MAD, 64 runs (168 atoms): 2,691 to 5,800 s each on 4 vCPUs (AMD EPYC, Intel Xeon).", "r²SCAN relaxation, 128 runs (168 atoms): 142 to 1,393 s each on 16 vCPUs (AMD EPYC, Intel Xeon).", "HSE06 single point, 4 runs (168 atoms): 432 to 876 s each on 16 vCPUs (AMD EPYC, Intel Xeon)."]}